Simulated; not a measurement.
{"formula": "Ba3Bi2RuO9", "space_group": "P-3c1", "property": "relaxed structure and formation energy", "method": {"name": "r²SCAN", "program": "dft", "known_error": "On oxides and halides in our tests, it missed measured formation enthalpies by 0.07 eV per atom and volumes by 1% on average. Its competing phases and elements may have used any of our builds. Put on one zero, their energies agreed within 0.13 meV per atom in nine of ten, but about one magnetic run in fifty ended in another state."}, "notes": ["A learned potential took the relaxation's first steps, and DFT finished it. No distortion of lower symmetry was looked for, except any that an order of spins or orbitals brings, so the crystal may be unstable against one.", "The values with spin–orbit coupling rest on a further run, with no atom moved and the spins started along c. All the others leave it out. In our tests on four compounds of Pb, formation energies lay 0.12 eV per atom below measured enthalpies on average without the coupling, and 0.03 below with it.", "The hull is built from a list of measured and predicted phases of these elements, in the same method. Most of those were relaxed by a learned potential and then loosely by DFT, which in a few left the potential's cell as it was.", "In our tests the cohesive energies of 22 transition metals missed by 0.4 eV per atom on average, and a compound carries its elements' errors in proportion.", "Without spin–orbit coupling, which lowers free atoms of Tl, Pb, Bi and Po, the cohesive energy is too high.", "The states at the Fermi level are averaged over about 0.1 eV.", "A label such as Ba1 counts that element's sites, in the structure's order.", "The formation energy is relative to bcc Ba, rhombohedral Bi, hcp Ru and O₂ molecules.", "A non-collinear magnetic order, of which none was calculated, may be lower.", "Without a U, r²SCAN can turn an insulating oxide or halide with moments into a metal.", "The magnetic orders were compared without spin–orbit coupling, which is strong on Ru, and can change which is lowest.", "r²SCAN can give a metal moments that are too large, or that the real one lacks, and can choose the wrong order."], "structure": {"cell": {"a": 6.08, "c": 14.704}, "sites": [["Ba", "2a", 0, 0, 0.25], ["Ba", "4d", "1/3", "2/3", 0.0805], ["Bi", "4d", "1/3", "2/3", 0.3362], ["Ru", "2b", 0, 0, 0], ["O", "6f", 0.4565, 0, 0.25], ["O", "12g", 0.1011, 0.303, 0.9237]], "relaxed_in": "r²SCAN", "before_relaxation": {"source": "a calculated one from the Open Quantum Materials Database", "space_group": "P-3c1", "cell": {"a": 6.122, "c": 14.668}, "sites": [["Ba", "2a", 0, 0, 0.25], ["Ba", "4d", "1/3", "2/3", 0.0824], ["Bi", "4d", "1/3", "2/3", 0.3371], ["Ru", "2b", 0, 0, 0], ["O", "6f", 0.4527, 0, 0.25], ["O", "12g", 0.0932, 0.3021, 0.9229]]}}, "values": {"formation_energy_eV_per_atom": -2.009, "energy_above_hull_meV_per_atom": 20, "cohesive_energy_eV_per_atom": 4.84, "band_gap_eV": 0.0, "states_at_fermi_level_per_eV_per_atom": 0.13, "unenhanced_sommerfeld_coefficient_mJ_per_K2_per_mol_of_atoms": 0.31, "density_g_per_cm3": 7.58, "volume_Å3_per_atom": 15.69, "magnetic_order": "antiferromagnetic", "kind_of_order_is_decided_in_this_method": true, "net_moment_μB_per_formula_unit": 0.0, "formation_energy_with_spin_orbit_eV_per_atom": -1.944, "band_gap_with_spin_orbit_eV": 0.0, "states_at_fermi_level_with_spin_orbit_per_eV_per_atom": 0.14, "dimensions_of_bonding": 3, "is_polar": false, "nearest_neighbours_Å": {"Ru–O": 1.97, "Bi–O": 2.18, "Ba–O": 2.74}, "neighbours": {"Ba1": "12 O (3 at 2.78, 6 at 3.03 and 3 at 3.30 Å) [distorted BaO₁₂ cuboctahedron]", "Ba2": "12 O at 2.74 to 3.35 Å [distorted BaO₁₂ cuboctahedron]", "Bi": "6 O (3 at 2.18 and 3 at 2.33 Å) [BiO₆ octahedron]", "Ru": "6 O at 1.97 Å [RuO₆ octahedron]", "O1": "2 Bi at 2.18 Å (166° apart) and 4 Ba (1 at 2.78, 2 at 3.06 and 1 at 3.30 Å)", "O2": "1 Ru at 1.97 Å, 1 Bi at 2.33 Å (Ru–O–Bi 163°) and 4 Ba at 2.74 to 3.35 Å"}, "shortest_distances_of_other_pairs_Å": {"Ba–Bi": 3.59, "Ba–Ru": 3.68}, "lowest_mixture_of_other_formulas": [{"formula": "Ba2BiRuO6", "space_group": "R-3", "share_of_atoms": 0.667, "formation_energy_eV_per_atom": -2.046, "structure_is_from": "our own calculations"}, {"formula": "BaBiO3", "space_group": "C2/m", "share_of_atoms": 0.333, "formation_energy_eV_per_atom": -1.995, "structure_is_from": "the Materials Project"}], "energy_above_that_mixture_meV_per_atom": 20}, "notes_on_the_results": {"notes": ["Through its 12 O, Ba1 shares faces with 6 Ba, 6 Bi and 2 Ru, and corners with 12 Ba. Through its 12 O, Ba2 shares faces with 6 Ba, 5 Bi and 3 Ru, and corners with 12 Ba. Through its 6 O, Bi shares faces with 8 Ba, and corners with 3 Bi (Bi–O–Bi 166°) and 3 Ru. Through its 6 O, Ru shares faces with 8 Ba, and corners with 6 Bi.", "Another structure of this formula, one from the Materials Project in space group P-1, lies 18 meV per atom below the crystal. That structure has a formation energy of −2.026 eV per atom and 15.7 Å³ per atom, and is listed with 30 atoms in its primitive cell. On its own mesh of k-points, that structure's gap is 0.9 eV in r²SCAN (a full calculation may find another magnetic order, and a gap that differs by about 1 eV)."]}, "run_times": {"relaxation_and_ground_state": ["The learned potential PET-MAD, first guess at the structure, which DFT may not use (30 atoms): 15 s on 4 vCPUs (AMD EPYC).", "r²SCAN single point, 13 runs (spin-polarised): from 11 s (30 atoms, 50 k-points, light settings) to 82 s (60 atoms, 128 k-points) on 16 vCPUs (AMD EPYC), summing to 5.8 min.", "r²SCAN single point (30 atoms, 72 k-points, light settings): 12 s on 4 vCPUs (AMD EPYC).", "r²SCAN relaxation (30 atoms, 108 k-points, spin-polarised, 7 steps): 41 s on 16 vCPUs (AMD EPYC).", "r²SCAN single point with band energies (60 atoms, 128 k-points, bands at 108 k-points, spin-polarised): 2.6 min on 16 vCPUs (AMD EPYC).", "r²SCAN single point with density of states (60 atoms, 30 k-points, 240-point k-mesh for the density of states, spin-polarised): 2.4 min on 16 vCPUs (AMD EPYC).", "r²SCAN+SOC single point with density of states (60 atoms, 30 k-points, 240-point k-mesh for the density of states): 8.7 min on 16 vCPUs (AMD EPYC).", "Together these used 5.4 vCPU-hours."]}}